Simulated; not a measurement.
{"material": "ZrO2 with La on 6.25% of the cation sites, Si on 3.12% of the cation sites and compensating vacancies on 1.56% of the O sites, stress-free", "wanted": "its permittivity, stiffness and piezoelectric constants", "series": ["Fluorite oxides with 2 La on cation sites, 1 Si on cation sites and 1 anion vacancy, in a cell of 32 formula units, stress-free: the host changes", "ZrO2 with 2 X on cation sites, 1 Si on cation sites and 1 anion vacancy, in a cell of 32 formula units, stress-free: the element X changes", "ZrO2 with 2 La on cation sites, 1 X on cation sites and 1 anion vacancy, in a cell of 32 formula units, stress-free: the element X changes", "ZrO2 with 2n La on cation sites, n Si on cation sites and n anion vacancies, in a cell of 32 formula units, stress-free: the number n changes"], "method": "Plane-wave PAW DFT in our DFT code, at 0 K, in a neutral periodic cell of 32 formula units, Zr29La2SiO63, with a smooth cutoff centred at 570 eV (510 in HSE06). Structures were searched with the learned potential PET-MAD, and relaxed on the forces of r²SCAN+rVV10. The cations are in one fixed quasi-random arrangement. Vacancies and guest anions are on the lowest sites that a search of each stress-free phase found. The search for the tetragonal phase leans against forms in which Hf and Zr lose their eighth bond, so such a form can lie lower. The cell's edges are relaxed and its angles held, but for the monoclinic one. Values in r²SCAN, PBEsol, LDA and HSE06 are each relaxed again in that functional, on its own lattice. Gaps are between the last filled and the first empty level on four k-points that include Γ, after a search for lower electronic states. Optical permittivities and Born charges are by perturbation theory, on k-points that our DFT code refines. The ions' harmonic response, the stiffness and the Berry phases are by finite differences on the k-point (¼, ¼, ¼), and in HSE06 on those four points.", "definitions": "Permittivities are relative and at fixed strain, stiffnesses are at fixed field, and piezoelectric constants are the proper ones. All are those of one domain, with no part from moving walls, hopping defects or a change of phase. Axes 1, 2 and 3 are x, y and z, which lie along or near each cell's a, b and c. In the polar phase a is the long axis, and c points along the polarisation as counted from the fluorite structure. The tetragonal phase has a cell like the fluorite's, and its fourfold axis is that of its largest shift, which is usually a. d33f is along c, with the plane across it clamped. A mean is a third of the trace. The effective polar frequency is that at which one vibration with all the Born charges' strength would give the ions' part of the permittivity. The shifts are means along axis 3, for a field or a strain along it, and linearity is tested only there. Coordinations are Hoppe's effective ones.", "known_errors": ["Mean errors of r²SCAN+rVV10 against measurements at room temperature, with marks that were set beforehand: monoclinic and polar fluorites' static permittivity, 17% on 4 values (mark 25%); bulk yttria-stabilised zirconia's static permittivity, 21% on 4 values (mark 20%) and 44% on 1 change with doping, which misses; doped tetragonal and cubic films' static permittivity, 41% on 6 values (mark 25%), which misses; yttria-stabilised zirconia's optical permittivity, 9% on 1 value (mark 10%).", "For HfO2 and its alloys alone, the sizes were off by these amounts: static permittivity −31 to +145% (8 values).", "For ZrO2 and its alloys alone, the sizes were off by these amounts: static permittivity −11 to +27% (6 values); optical permittivity +9% (1 value).", "Laboratories differ by up to about half on these permittivities. Stiffnesses, piezoelectric constants, strained films and uncompensated vacancies weren't checked against measurements.", "Against denser k-meshes, in one or two doped cells, the semilocal permittivities, stiffnesses and e33 moved by 0.2% at most, and the shears' e by under 2%, but the one k-point splits tetragonal HfO2's two equal principal values by up to 6%.", "In 16 polar cells VASP, along our DFT code's patterns of shifts, differed on average by 2.9% in the ions' part of ε33, 3.7% in e33 and 0.6% in C33.", "In 3 doped hafnias, the standard deviation between two or three quasi-random arrangements was 0 to 2% in the monoclinic phase's mean static permittivity, 1 to 5% in the polar one's, 18 to 39% in the tetragonal one's and 7 to 43% in e33.", "In 5 doped zirconias, the standard deviation between two or three quasi-random arrangements was 0 to 1% in the monoclinic phase's mean static permittivity, 1 to 10% in the polar one's, 2 to 7% in the tetragonal one's and 3 to 32% in e33."], "doubts": ["Some of these results are doubtful; see the notes after them."], "phases": {"polar orthorhombic (Pca2₁)": {"mean_static_permittivity": {"r²SCAN+rVV10": 30.9, "r²SCAN": 32.1, "PBEsol": 32.5, "LDA": 33.6, "HSE06": 29.4}, "static_permittivity_11_22_33": {"r²SCAN+rVV10": [26.6, 29.6, 36.5], "r²SCAN": [27.0, 32.7, 36.5], "PBEsol": [28.6, 32.2, 36.6], "LDA": [27.5, 29.9, 43.4], "HSE06": [23.4, 30.8, 33.9]}, "mean_optical_permittivity": {"r²SCAN+rVV10": 4.94, "r²SCAN": 4.91, "PBEsol": 5.38, "LDA": 5.37, "HSE06": 4.57}, "e33_C_per_m2": {"r²SCAN+rVV10": -1.49, "r²SCAN": -1.17, "HSE06": -1.03}, "e31_C_per_m2": {"r²SCAN+rVV10": -1.11, "r²SCAN": -1.55, "HSE06": -1.51}, "e32_C_per_m2": {"r²SCAN+rVV10": -1.85, "r²SCAN": -1.76, "HSE06": -1.54}, "e15_C_per_m2": {"r²SCAN+rVV10": 0.48, "r²SCAN": 0.56, "HSE06": 0.06}, "e24_C_per_m2": {"r²SCAN+rVV10": 0.84, "r²SCAN": 1.4, "HSE06": 0.96}, "d33_pm_per_V": {"r²SCAN+rVV10": -17.8, "r²SCAN": -7.3, "HSE06": -1.0}, "d31_pm_per_V": {"r²SCAN+rVV10": -16.8, "r²SCAN": -90.4, "HSE06": -5.4}, "d32_pm_per_V": {"r²SCAN+rVV10": -39.2, "r²SCAN": -35.6, "HSE06": -3.3}, "d15_pm_per_V": {"r²SCAN+rVV10": 191.9, "r²SCAN": 593.1, "HSE06": 8.6}, "d24_pm_per_V": {"r²SCAN+rVV10": 189.7, "r²SCAN": 722.5, "HSE06": 24.7}, "d33f_pm_per_V": {"r²SCAN+rVV10": -6.15, "r²SCAN": -5.24, "HSE06": -2.92}, "C11_C22_C33_GPa": {"r²SCAN+rVV10": [320, 353, 359], "r²SCAN": [282, 350, 358], "HSE06": [269, 360, 365]}, "C23_C13_C12_GPa": {"r²SCAN+rVV10": [122, 112, 124], "r²SCAN": [123, 98, 108], "HSE06": [124, 89, 103]}, "C44_C55_C66_GPa": {"r²SCAN+rVV10": [33, 52, 66], "r²SCAN": [34, 42, 72], "HSE06": [53, 48, 80]}, "Hill_bulk_and_shear_moduli_GPa": {"r²SCAN+rVV10": [138, 45], "r²SCAN": [109, 41], "HSE06": [167, 73]}, "gap_eV": {"r²SCAN+rVV10": 4.13, "r²SCAN": 4.11, "PBEsol": 3.64, "LDA": 3.66, "HSE06": 5.24}, "lattice_constants_A": {"r²SCAN+rVV10": [5.284, 5.104, 5.13], "r²SCAN": [5.302, 5.117, 5.143], "PBEsol": [5.267, 5.093, 5.118], "LDA": [5.216, 5.056, 5.081], "HSE06": [5.289, 5.102, 5.128]}, "no_value": {"PBEsol": "It's unstable against some strain, so nothing that rests on its stiffness is given.", "LDA": "It's unstable against some strain, so nothing that rests on its stiffness is given."}, "what_explains_them_in_r²SCAN+rVV10": {"volume_per_cation_site_A3": 34.59, "density_g_per_cm3": 5.94, "by_element": {"La": {"coordination": 7.0, "bond_A": 2.396, "bader_charge_e": 2.16, "mean_born_charge_e": 4.33, "shift_against_O_pm_per_MV_per_cm": 1.35, "shift_against_O_pm_per_percent_of_strain": -1.51}, "Zr": {"coordination": 6.4, "bond_A": 2.139, "bader_charge_e": 2.69, "mean_born_charge_e": 5.35, "shift_against_O_pm_per_MV_per_cm": 1.56, "shift_against_O_pm_per_percent_of_strain": -1.18}, "Si": {"coordination": 4.0, "bond_A": 1.679, "bader_charge_e": 3.3, "mean_born_charge_e": 3.85, "shift_against_O_pm_per_MV_per_cm": -0.94, "shift_against_O_pm_per_percent_of_strain": 2.68}, "O": {"coordination": 3.1, "bond_A": 2.113, "bader_charge_e": -1.36, "mean_born_charge_e": -2.66}}, "largest_shear_stress_that_the_held_shape_leaves_GPa": 0.6, "anions'_mean_polar_shift_A": 0.223, "vacancies'_and_guest_anions'_sites": [{"what": "anion vacancy", "bonded_sites": ["Si", "Zr", "Zr"], "nearest_dopant_A": 2.1}], "effective_polar_frequency_per_cm": 262, "ions'_part_of_the_permittivity_33": {"linear": 31.5, "between fields of ±1 MV/cm": 32.5}, "with_the_ions_clamped": {"e33_C_per_m2": 0.55, "C33_GPa": 420}, "ions'_part_of_e33_C_per_m2": {"linear": -2.04, "between strains of ±0.5%": -2.04}}}, "tetragonal (P4₂/nmc)": {"mean_static_permittivity": {"r²SCAN+rVV10": 35.7, "r²SCAN": 39.5, "PBEsol": 37.7, "LDA": 33.2, "HSE06": 38.8}, "static_permittivity's_principal_values": {"r²SCAN+rVV10": [21.8, 41.8, 43.4], "r²SCAN": [21.7, 48.0, 48.7], "PBEsol": [23.4, 44.6, 45.1], "LDA": [23.4, 37.6, 38.6], "HSE06": [21.7, 45.8, 48.9]}, "mean_optical_permittivity": {"r²SCAN+rVV10": 5.0, "r²SCAN": 4.97, "PBEsol": 5.45, "LDA": 5.45, "HSE06": 4.64}, "Hill_bulk_and_shear_moduli_GPa": {"r²SCAN+rVV10": [199, 63]}, "gap_eV": {"r²SCAN+rVV10": 4.46, "r²SCAN": 4.46, "PBEsol": 3.97, "LDA": 3.99, "HSE06": 5.64}, "lattice_constants_A": {"r²SCAN+rVV10": [5.12, 5.195, 5.12], "r²SCAN": [5.13, 5.218, 5.13], "PBEsol": [5.107, 5.174, 5.107], "LDA": [5.07, 5.117, 5.07], "HSE06": [5.113, 5.197, 5.113]}, "share_of_Hf_and_Zr_with_eight_bonds_of_those_that_vacancies_allow": {"r²SCAN+rVV10": 0.83, "r²SCAN": 0.83, "PBEsol": 0.83, "LDA": 0.91, "HSE06": 0.83}, "what_explains_them_in_r²SCAN+rVV10": {"volume_per_cation_site_A3": 34.04, "density_g_per_cm3": 6.035, "by_element": {"La": {"coordination": 7.9, "bond_A": 2.424, "bader_charge_e": 2.16, "mean_born_charge_e": 4.25, "shift_against_O_pm_per_MV_per_cm": 1.21}, "Zr": {"coordination": 6.6, "bond_A": 2.15, "bader_charge_e": 2.69, "mean_born_charge_e": 5.39, "shift_against_O_pm_per_MV_per_cm": 1.57}, "Si": {"coordination": 4.0, "bond_A": 1.667, "bader_charge_e": 3.3, "mean_born_charge_e": 3.77, "shift_against_O_pm_per_MV_per_cm": 0.16}, "O": {"coordination": 3.2, "bond_A": 2.129, "bader_charge_e": -1.36, "mean_born_charge_e": -2.68}}, "largest_shear_stress_that_the_held_shape_leaves_GPa": 1.2, "anions'_mean_tetragonal_shift_along_a_b_c_A": [0.1, 0.24, 0.1], "vacancies'_and_guest_anions'_sites": [{"what": "anion vacancy", "bonded_sites": ["Zr", "Zr", "Zr", "Zr"], "nearest_dopant_A": 4.1}], "effective_polar_frequency_per_cm": 242, "ions'_part_of_the_permittivity_33": {"linear": 37.5, "between fields of ±1 MV/cm": 37.6}}}, "monoclinic (P2₁/c)": {"mean_static_permittivity": {"r²SCAN+rVV10": 20.6, "r²SCAN": 20.8, "PBEsol": 21.1, "LDA": 20.3, "HSE06": 20.0}, "static_permittivity's_principal_values": {"r²SCAN+rVV10": [17.4, 20.7, 23.5], "r²SCAN": [17.6, 21.2, 23.7], "PBEsol": [17.8, 21.5, 24.1], "LDA": [17.1, 20.6, 23.2], "HSE06": [17.0, 20.4, 22.6]}, "mean_optical_permittivity": {"r²SCAN+rVV10": 4.74, "r²SCAN": 4.71, "PBEsol": 5.15, "LDA": 5.16, "HSE06": 4.39}, "Hill_bulk_and_shear_moduli_GPa": {"r²SCAN+rVV10": [169, 78]}, "gap_eV": {"r²SCAN+rVV10": 4.36, "r²SCAN": 4.35, "PBEsol": 3.73, "LDA": 3.72, "HSE06": 5.48}, "lattice_constants_A": {"r²SCAN+rVV10": [5.376, 5.192, 5.201], "r²SCAN": [5.392, 5.207, 5.219], "PBEsol": [5.348, 5.183, 5.221], "LDA": [5.276, 5.137, 5.199], "HSE06": [5.374, 5.2, 5.208]}, "what_explains_them_in_r²SCAN+rVV10": {"angles_deg": [90.0, 90.0, 98.8], "volume_per_cation_site_A3": 35.87, "density_g_per_cm3": 5.728, "by_element": {"La": {"coordination": 6.5, "bond_A": 2.375, "bader_charge_e": 2.15, "mean_born_charge_e": 4.26, "shift_against_O_pm_per_MV_per_cm": 0.65}, "Zr": {"coordination": 6.4, "bond_A": 2.134, "bader_charge_e": 2.68, "mean_born_charge_e": 5.26, "shift_against_O_pm_per_MV_per_cm": 0.66}, "Si": {"coordination": 4.0, "bond_A": 1.663, "bader_charge_e": 3.31, "mean_born_charge_e": 4.03, "shift_against_O_pm_per_MV_per_cm": -0.1}, "O": {"coordination": 3.1, "bond_A": 2.112, "bader_charge_e": -1.35, "mean_born_charge_e": -2.62}}, "largest_shear_stress_that_the_held_shape_leaves_GPa": 2.4, "vacancies'_and_guest_anions'_sites": [{"what": "anion vacancy", "bonded_sites": ["Si", "Zr", "Zr"], "nearest_dopant_A": 2.2}], "effective_polar_frequency_per_cm": 329, "ions'_part_of_the_permittivity_33": {"linear": 15.9, "between fields of ±1 MV/cm": 15.9}}}}, "changes": {"from": "ZrO2, stress-free", "the polar phase's mean static permittivity": {"r²SCAN+rVV10": 5.9, "r²SCAN": 6.3, "PBEsol": 6.1, "LDA": 9.1, "HSE06": 4.6, "methods_agree_on_the_sign": "yes"}, "the polar phase's e33, in C/m²": {"r²SCAN+rVV10": 0.17, "r²SCAN": 0.31, "HSE06": 0.38, "methods_agree_on_the_sign": "yes"}, "the polar phase's d33 with its plane clamped, in pm/V": {"r²SCAN+rVV10": -1.72, "r²SCAN": -1.34, "HSE06": 0.64, "methods_agree_on_the_sign": "no"}, "the tetragonal phase's mean static permittivity": {"r²SCAN+rVV10": -13.0, "r²SCAN": -17.3, "PBEsol": -13.8, "LDA": -7.0, "HSE06": -13.5, "methods_agree_on_the_sign": "yes"}, "the monoclinic phase's mean static permittivity": {"r²SCAN+rVV10": 0.8, "r²SCAN": 0.7, "PBEsol": 0.5, "LDA": 0.8, "HSE06": 0.8, "methods_agree_on_the_sign": "yes"}}, "r²SCAN+rVV10_structure_of_the_polar_phase": {"cell_A": [[10.567, 0.0, 0.0], [0.0, 10.209, 0.0], [0.0, 0.0, 10.261]], "fractional_positions": {"La": "0.9969 0.9934 0.9910; 0.4965 0.5000 0.5056", "Zr": "0.9840 0.9949 0.4941; 0.0105 0.7514 0.7298; 0.0114 0.7562 0.2530; 0.9950 0.4903 0.0034; 0.9848 0.4865 0.5032; 0.0138 0.2525 0.7389; 0.0176 0.2607 0.2535; 0.7619 0.9888 0.7488; 0.7649 0.9969 0.2431; 0.7376 0.7515 0.0039; 0.7312 0.7763 0.4960; 0.7651 0.4916 0.2492; 0.7295 0.2620 0.9947; 0.7409 0.2572 0.5023; 0.4866 0.9900 0.0030; 0.4845 0.0006 0.5020; 0.5122 0.7561 0.7542; 0.5153 0.7597 0.2491; 0.4831 0.4904 0.0027; 0.5067 0.2521 0.7550; 0.5187 0.2562 0.2519; 0.2649 0.9825 0.7517; 0.2646 0.9944 0.2525; 0.2367 0.7538 0.0063; 0.2344 0.7584 0.4952; 0.2568 0.4886 0.7550; 0.2658 0.4909 0.2520; 0.2344 0.2532 0.0050; 0.2395 0.2587 0.5030", "Si": "0.7569 0.5036 0.7523", "O": "0.8619 0.8327 0.8583; 0.8805 0.8586 0.6141; 0.8640 0.8643 0.3691; 0.8762 0.8455 0.1260; 0.8568 0.5889 0.6583; 0.9206 0.6004 0.3427; 0.8271 0.5910 0.0766; 0.8433 0.4120 0.8570; 0.8961 0.3376 0.6058; 0.8666 0.3621 0.3683; 0.8895 0.3541 0.1148; 0.9126 0.1052 0.8097; 0.8157 0.0875 0.5672; 0.9317 0.0974 0.3243; 0.8110 0.1012 0.0774; 0.6168 0.8783 0.8744; 0.6305 0.9130 0.6215; 0.6148 0.8900 0.3765; 0.6338 0.8918 0.1238; 0.6815 0.6181 0.8378; 0.5975 0.6744 0.5971; 0.6743 0.6485 0.3411; 0.5730 0.6533 0.0809; 0.5883 0.3683 0.8896; 0.6669 0.4080 0.6557; 0.6275 0.3825 0.3705; 0.6376 0.3927 0.1254; 0.6734 0.1478 0.8270; 0.5664 0.1779 0.5714; 0.6801 0.1497 0.3304; 0.5691 0.1555 0.0783; 0.3660 0.8554 0.8791; 0.3894 0.8579 0.6269; 0.3645 0.8619 0.3768; 0.3881 0.8529 0.1244; 0.4183 0.5985 0.8311; 0.3090 0.6079 0.5972; 0.4213 0.6012 0.3109; 0.3136 0.5862 0.0694; 0.3496 0.3601 0.8782; 0.3734 0.3513 0.6362; 0.3632 0.3525 0.3715; 0.3866 0.3547 0.1257; 0.4266 0.0898 0.8287; 0.3220 0.0910 0.5787; 0.4329 0.0920 0.3246; 0.3224 0.0870 0.0764; 0.1288 0.8574 0.8597; 0.1307 0.8880 0.6214; 0.1119 0.8925 0.3726; 0.1470 0.8788 0.1315; 0.1121 0.6071 0.8350; 0.0669 0.6591 0.5612; 0.1779 0.6545 0.3257; 0.0671 0.6553 0.0820; 0.0987 0.3633 0.8825; 0.1332 0.3937 0.6267; 0.1162 0.3929 0.3792; 0.1352 0.4001 0.1256; 0.1703 0.1321 0.8392; 0.0779 0.1501 0.5775; 0.1827 0.1546 0.3343; 0.0849 0.1629 0.0980"}}, "notes_on_the_results": {"doubts": ["In r²SCAN, LDA and HSE06 the polar cell lies 26 to 28% of the way from the pure phase to the tetragonal phase, so its piezoelectric constants can be far from an undistorted one's.", "In PBEsol and LDA the polar cell would deform if it were wholly free, so its permittivity is only that of a held cell.", "The polar phase's softest strain has a modulus of 4 GPa in r²SCAN+rVV10, 2 GPa in r²SCAN and 34 GPa in HSE06, so the constants d that involve it are uncertain.", "In r²SCAN+rVV10 the monoclinic cell lies 27% of the way from the pure phase to the tetragonal phase, so its permittivity can be far from an undistorted one's."]}, "run_times": ["one phase's search with PET-MAD, and its r²SCAN+rVV10 relaxations in our DFT code, 6 runs (95 atoms): 660 to 2,866 s each on 8 vCPUs (AMD EPYC, AMD EPYC 9755, Intel Xeon).", "r²SCAN+rVV10 relaxations and responses to fields and strains, for 3 phases, in our DFT code (95 atoms): 8,694 s on 8 vCPUs (Intel Xeon).", "the phases relaxed again in r²SCAN, in our DFT code, with steps from PET-MAD (95 atoms): 299 s on 8 vCPUs (AMD EPYC).", "r²SCAN relaxations and responses to fields and strains, for 3 phases, in our DFT code (95 atoms): 4,673 s on 8 vCPUs (Intel Xeon).", "the phases relaxed again in PBEsol, in our DFT code, with steps from PET-MAD (95 atoms): 230 s on 8 vCPUs (Intel Xeon).", "PBEsol relaxations and responses to fields and strains, for 3 phases, in our DFT code (95 atoms): 1,969 s on 8 vCPUs (AMD EPYC).", "the phases relaxed again in LDA, in our DFT code, with steps from PET-MAD (95 atoms): 304 s on 8 vCPUs (Intel Xeon).", "LDA relaxations and responses to fields and strains, for 3 phases, in our DFT code (95 atoms): 1,862 s on 8 vCPUs (AMD EPYC).", "HSE06 relaxations and responses to fields and strains, for 3 phases, in our DFT code (95 atoms): 14,416 s on 16 vCPUs (AMD EPYC)."]}